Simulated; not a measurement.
{"formula": "CmPdCuSi2", "space_group": "I-4m2", "property": "Bader charges", "method": {"name": "r²SCAN, with Bader's analysis of the density", "program": "our DFT code", "known_error": "In our tests on over 100 crystals, our DFT code's and VASP's mean charges of an element differed by 0.01 e in the median, and by about 0.3 e at most, in perchlorates, where our DFT code's match a calculation with all the electrons."}, "notes": ["A Bader charge is not an oxidation state: in a salt it's usually smaller, and in an alloy it also counts how the atoms share the space.", "Our own script averages the atoms' charges, and gives any maximum of the density on a bond between two like atoms of a non-metal or metalloid to those atoms.", "Electrons between the atoms, as in an electride, count as an atom's unless the density has a maximum there.", "The values leave out spin–orbit coupling.", "The remaining notes are on the crystal's structure and ground state.", "Nearly all the compounds of Cm from which the hull is built are copies of like elements' compounds, so a missing competing phase is likelier than usual.", "r²SCAN can choose the wrong magnetic order in a metal."], "values": {"mean_charges_e": {"Cm": 1.48, "Pd": -0.9, "Cu": -0.16, "Si": -0.21}, "mean_basin_volumes_Å3": {"Cm": 19.2, "Pd": 18.7, "Cu": 13.5, "Si": 16.0}}, "structure": {"cell": {"a": 4.076, "c": 10.038}, "sites": [["Cm", "2a", 0, 0, 0], ["Pd", "2c", 0, 0.5, 0.25], ["Cu", "2d", 0, 0.5, 0.75], ["Si", "4e", 0, 0, 0.3828]], "relaxed_in": "r²SCAN", "starting_structure": "a calculated one, made by putting other elements into a structure from the Materials Project or the Crystallography Open Database, with its cell estimated from like compounds, by learned potentials and a fit to DFT's volumes"}, "ground_state": {"method": "r²SCAN", "program": "our DFT code", "energy_above_hull_meV_per_atom": 0, "magnetic_order": "antiferromagnetic"}, "run_times": {"this_property": ["Our DFT code, r²SCAN single point with Bader charges (10 atoms, 576 k-points, spin-polarised): 63 s on 16 vCPUs (Intel Xeon)."]}}